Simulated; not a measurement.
{"formula": "La4GePS2", "space_group": "P2/m", "property": "optical response and colour of a metal", "method": {"name": "r²SCAN+rVV10", "program": "dft", "known_error": "In our tests on 21 metals, its reflectance near 633 nm missed the measured one by 4 percentage points in the median, but by 19 to 28 in copper, TiN and AuAl₂, and in an earlier test by 38 in VN."}, "notes": ["The spectrum is that of independent particles, without local fields or spin–orbit coupling. The free electrons' damping isn't calculated, but taken as 0.1 eV. The transitions between bands are smeared by 0.1 eV, and their lifetimes, which would smooth peaks and dips, are left out.", "A reflectance is a flat surface's at normal incidence, and the colour is that of its mirror reflection in daylight. They and ε are means over polarisations. The film is free-standing and has that mean ε, and the sunlight is AM1.5G. The sphere is far smaller than the wavelength, and a value for a range is a mean over photon energy. The dip is the lowest clear local minimum from 390 to 750 nm, and its place is only rough.", "r²SCAN+rVV10 misplaces the f levels of La, so the transitions from or to them are unreliable.", "The lowest plasmon is taken as the first energy at which ε₁ rises through zero with an ε₂ under 2, or under 5 if that zero is sharp. The strongest peak of energy loss can lie far higher. Over 8 eV ε₁ often grazes zero, so the plasmon can be many eV wide, and another zero could have counted. Its energy hasn't been tested against measurement."], "structure": {"cell": {"a": 7.354, "b": 4.273, "c": 7.394, "beta": 109.65}, "sites": [["La", "2m", 0.2452, 0, 0.747], ["La", "2n", 0.2484, 0.5, 0.2512], ["Ge", "1a", 0, 0, 0], ["P", "1f", 0, 0.5, 0.5], ["S", "1e", 0.5, 0.5, 0], ["S", "1g", 0.5, 0, 0.5]], "relaxed_in": "r²SCAN+rVV10", "starting_structure": "a calculated one from the Alexandria database"}, "values": {"unscreened_plasma_energy_of_free_electrons_eV": 3.28, "polarisation_of_plasmon_and_onset": "none, as they are those of the mean ε", "lowest_plasmon_eV": 11.83, "interband_onset_eV": null, "reflectance_percent": {"450 nm": 30, "550 nm": 27, "633 nm": 27, "650 nm": 27}, "permittivity_at_633_nm": {"ε1": 4.7, "ε2": 5.9}, "dip_in_reflectance": {"wavelength_nm": 600, "reflectance_percent": 26}, "interband_ε2": {"0.5 eV": 2.6, "0.75 eV": 2.1, "1 eV": 4.1, "1.25 eV": 7.3, "1.5 eV": 7.4, "2 eV": 5.6, "3 eV": 7.3, "5 eV": 6.8}, "colour_CIELAB": {"L*": 59, "a*": 2, "b*": -4, "C*": 4}, "sunlight_absorbed_by_an_opaque_piece_percent": 67, "daylight_through_a_10_nm_film_percent": 55, "width_of_hyperbolic_range_eV": 0.0, "absorption_of_a_small_sphere_in_water_um2_per_um3": {"400 to 700 nm": 13, "700 to 1350 nm": 9.1}, "mean_interband_ε2_from_800_to_2500_nm": 4.7}, "ground_state": {"method": "r²SCAN+rVV10", "program": "dft", "energy_above_hull_meV_per_atom": 12, "magnetic_order": "none"}, "notes_on_the_results": {"notes": ["The mean ε₁ first rises through zero at 0.90 eV, but with an ε₂ of 4.4 that is too damped to count as a plasmon. With such a loss a zero counts only if its width is under a fifth of its energy, and this one's is 0.24 eV, which depends on the assumed damping. The lowest zero that is sharp, or has little loss, is the plasmon at 11.83 eV.", "Up to 8 eV, the mean ε₂ of the transitions between bands has 5 peaks, of which the lowest in energy and the most prominent are 7.5 at 1.4 eV, 7.3 at 3.0 eV, 8.1 at 4.5 eV and 7.6 at 7.2 eV. It is already over 1 at 0.3 eV, the lowest energy that is looked at, so no onset is given. A clear window, in which it stays under 1 just above the plasmon, is looked for only where the plasmon lies under 5 eV.", "At 633 nm, depending on the polarisation, the reflectance runs from 26 to 28%, a contrast of 2 points.", "Between 0.5 and 5 eV, a small sphere of it in water absorbs with its most prominent peak at 0.81 eV, where its cross-section for each volume is 21 μm² per μm³ and ε is −4.0 + 3.3i for the polarisation that absorbs most. By 5 eV that cross-section has risen further, to 41. The sphere's plasmon needs ε₁ near −3.5 and a small ε₂.", "From 7.02 eV to 7.28 eV, ε₁ is negative for one polarisation and positive for another, and that is the widest of several such stretches. But to count as hyperbolic it has to be larger in size than ε₂ in both, and no such range is 0.05 eV wide. Within that stretch it comes nearest at 7.13 eV, where ε is −0.81 + 7.4i along b and 0.88 + 7.6i perpendicular to the bc plane."]}, "run_times": {"this_property": ["r²SCAN+rVV10 single point with independent-particle optics (8 atoms, 250 k-points, 109 empty bands): 20 min on 16 vCPUs (AMD EPYC)."]}}